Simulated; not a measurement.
{"material": "amorphous Ge₆₈Si₁₇Al₁₅ oxide", "family": "optical oxide films and glasses", "design": {"base": "Ge", "second": "Si", "second_percent": 17, "third": "Al", "third_percent": 15, "fourth": null, "fourth_percent": 0}, "nominal_atomic_percent": {"Al": 5.13, "Ge": 23.25, "O": 65.81, "Si": 5.81}, "method": "One cell of this glass, which learned potentials quenched from the melt and DFT then relaxed. One cell's values scatter about the glass's. Springs kept the hot anions from pairing. So fast a quench leaves more disorder than a real glass has, and the composition may really crystallise or unmix. VASP then calculated the cells in r²SCAN+rVV10 at one k-point, without spin. A cell counts as relaxed if no force is over 0.15 eV/Å. A learned potential proposes how the ions follow a strain or a field, and directions in which it slides are pinned. That can leave one cell's modulus a fifth too high. The moduli are Voigt's averages, an upper bound. Neighbours are counted within 1.32 times the cation's usual distance to its three nearest anions, and their means are over the cations. The mean bond length averages each kind of bond's median. The formation energy is from the elements' crystals and molecules, whose runs had their own cutoff and k-meshes, with no correction. The electrons' responses are plain r²SCAN's. The spectrum is of independent electrons on a finer mesh, with the empty bands raised by HSE06's shift. Tauc's line is fitted where α is 30,000 to 200,000 per cm, and no gap is given where it ends well below the cells' lowest transitions. The index is at 633 nm, from ε∞ in a finite field, with that spectrum's dispersion.", "check_against_measurements": {"summary": "Against measurements on dense films and bulk glasses of oxides and oxynitrides, this method's mean error, and its root-mean-square error in a change, were: density 1% low and 5% (45 cases); Young's modulus 18% low and 21% (29 cases); index 1% high and 3% (34 cases); dielectric constant κ 3% low and 37% (76 cases); Tauc gap 13% low and 23% (31 cases, and 1 with no value). Over amorphous materials of all sorts, they were 1% high and 2% for 50 bond lengths, and 1% high and 13% for 53 coordination numbers. No formation energy or thermal conductivity was compared.", "properties": {"density": {"bar": "met", "least_change_taken_as_resolved": "12%"}, "Young's modulus": {"bar": "missed, with an error in a change of 21% (23% among films), against a bar of 11% and 64% for predicting no change", "least_change_taken_as_resolved": "26%"}, "refractive index": {"bar": "missed, with an error in a change of 4.1% among films, against a bar of 3.5% and 19% for predicting no change", "least_change_taken_as_resolved": "7%"}, "dielectric constant κ": {"bar": "missed, with an error in a change of 37% (45% among films), against a bar of 15% and 90% for predicting no change", "least_change_taken_as_resolved": "57%"}, "Tauc gap": {"bar": "missed, with an error in a change of 23%, against a bar of 9% and 39% for predicting no change", "least_change_taken_as_resolved": "26%"}, "mean bond length": {"bar": "missed, with an error in a change of 2.7% among films, against a bar of 2% and 22% for predicting no change", "least_change_taken_as_resolved": "4%"}, "mean coordination number": {"bar": "missed, with an error in a change of 13% (15% among films), against a bar of 10% and 69% for predicting no change", "least_change_taken_as_resolved": "17%"}}}, "atoms_in_the_cell": {"Al": 4, "Ge": 24, "O": 66, "Si": 6}, "density_g_per_cm3": 3.088, "youngs_modulus_gpa": 37.457, "mean_coordination": 3.971, "mean_bond_length_angstrom": 1.724, "formation_energy_ev_per_atom": -2.058, "static_dielectric_constant": 4.731, "refractive_index": 1.558, "tauc_gap_ev": 4.971, "bulk_modulus_gpa": 22.478, "shear_modulus_gpa": 15.323, "electronic_dielectric_constant": 2.383, "hse06_gap_between_levels_at_gamma_ev": 4.514, "failures": [], "structure_from_the_learned_potential": {"cubic_cell_side_angstrom": 11.922, "positions_angstrom": {"Al": [[10.494, 10.873, 11.416], [7.93, 0.502, 10.058], [10.477, 2.659, 6.445], [2.624, 6.297, 0.235]], "Ge": [[4.108, 7.137, 9.412], [0.61, 11.129, 9.007], [5.672, 10.135, 2.623], [3.814, 5.64, 3.09], [6.495, 7.077, 2.957], [6.623, 11.362, 5.305], [9.018, 2.638, 3.479], [6.277, 5.016, 8.581], [3.485, 10.181, 9.3], [10.514, 5.489, 9.656], [7.657, 4.341, 1.806], [8.971, 5.356, 7.077], [5.567, 10.933, 11.461], [2.585, 0.169, 6.895], [10.894, 9.453, 3.528], [10.354, 7.719, 11.721], [10.823, 5.297, 1.936], [1.712, 3.064, 5.974], [1.32, 3.918, 9.84], [1.168, 3.386, 0.465], [2.803, 2.618, 3.179], [10.208, 11.669, 2.375], [7.915, 9.289, 10.441], [1.041, 7.043, 2.861]], "O": [[5.078, 0.233, 5.214], [10.064, 2.918, 4.746], [8.776, 10.855, 10.785], [9.379, 6.011, 5.5], [11.727, 5.837, 3.31], [5.229, 6.316, 3.881], [0.222, 3.014, 6.757], [7.106, 3.887, 9.594], [2.243, 2.586, 1.513], [5.881, 8.48, 2.125], [0.9, 2.533, 10.864], [2.661, 4.501, 6.315], [6.347, 9.378, 11.164], [3.915, 10.733, 10.887], [11.278, 6.687, 10.664], [10.785, 0.067, 0.784], [6.57, 10.132, 6.55], [7.242, 5.546, 7.245], [2.663, 3.654, 8.828], [6.936, 10.631, 3.732], [4.931, 4.241, 7.779], [1.927, 4.747, 11.402], [3.663, 11.46, 8.112], [10.2, 8.448, 4.753], [7.688, 9.107, 8.744], [8.717, 7.904, 11.096], [5.677, 6.363, 9.55], [7.978, 0.375, 8.359], [11.06, 9.273, 11.762], [3.821, 5.763, 1.37], [0.002, 4.644, 9.036], [3.175, 6.209, 8.24], [8.671, 1.96, 10.589], [9.648, 9.939, 2.325], [1.455, 2.869, 4.247], [4.139, 10.37, 3.449], [6.993, 5.918, 1.734], [7.498, 3.659, 0.255], [1.716, 9.905, 9.454], [4.269, 8.751, 8.736], [6.318, 0.305, 10.656], [2.457, 6.551, 3.763], [9.492, 4.502, 10.666], [11.209, 11.503, 9.922], [7.908, 7.482, 3.851], [1.251, 6.869, 1.147], [11.277, 11.197, 3.738], [10.174, 1.036, 6.925], [7.363, 3.197, 3.136], [9.475, 3.751, 7.356], [0.932, 0.014, 7.552], [8.207, 8.103, 6.419], [5.595, 11.204, 1.259], [3.427, 1.016, 3.342], [9.411, 4.271, 2.375], [11.608, 3.998, 1.074], [0.5, 8.676, 3.16], [7.905, 0.545, 5.697], [10.112, 6.734, 1.253], [2.856, 1.836, 6.553], [9.167, 10.49, 6.955], [2.613, 11.279, 5.358], [3.23, 7.253, 10.874], [9.125, 1.092, 2.705], [9.723, 6.317, 8.36], [3.935, 3.91, 3.452]], "Si": [[3.383, 4.678, 7.75], [8.92, 7.519, 5.104], [8.215, 3.478, 10.709], [7.921, 9.474, 7.2], [3.794, 11.697, 4.313], [8.847, 0.193, 7.036]]}}, "structure_relaxed_by_dft": {"cubic_cell_side_angstrom": 11.826, "positions_angstrom": {"Al": [[10.393, 10.823, 11.342], [7.877, 0.503, 9.977], [10.398, 2.66, 6.47], [2.57, 6.216, 0.237]], "Ge": [[4.064, 7.088, 9.361], [0.568, 11.114, 8.918], [5.654, 10.034, 2.597], [3.814, 5.545, 3.089], [6.489, 6.995, 2.883], [6.561, 11.279, 5.27], [8.903, 2.641, 3.518], [6.226, 4.971, 8.504], [3.439, 10.134, 9.226], [10.419, 5.489, 9.588], [7.56, 4.256, 1.781], [8.903, 5.338, 7.038], [5.497, 10.912, 11.375], [2.591, 0.21, 6.809], [10.859, 9.393, 3.515], [10.28, 7.675, 11.68], [10.745, 5.237, 1.961], [1.697, 3.076, 5.852], [1.278, 3.869, 9.695], [1.148, 3.327, 0.42], [2.79, 2.548, 3.103], [10.143, 11.609, 2.385], [7.824, 9.198, 10.37], [1.047, 6.951, 2.898]], "O": [[5.01, 0.228, 5.146], [9.927, 2.951, 4.798], [8.676, 10.773, 10.724], [9.353, 5.941, 5.455], [11.619, 5.765, 3.368], [5.247, 6.237, 3.851], [0.245, 3.017, 6.707], [7.079, 3.847, 9.504], [2.286, 2.545, 1.418], [5.87, 8.396, 2.053], [0.84, 2.482, 10.719], [2.646, 4.514, 6.202], [6.226, 9.335, 11.027], [3.836, 10.727, 10.812], [11.213, 6.662, 10.606], [10.711, 0.123, 0.791], [6.486, 10.063, 6.532], [7.168, 5.501, 7.15], [2.607, 3.558, 8.677], [6.915, 10.51, 3.72], [4.889, 4.19, 7.703], [1.888, 4.698, 11.258], [3.661, 11.416, 8.04], [10.181, 8.377, 4.743], [7.675, 8.967, 8.67], [8.623, 7.835, 11.078], [5.643, 6.322, 9.482], [7.879, 0.329, 8.284], [10.982, 9.236, 11.696], [3.768, 5.667, 1.367], [11.814, 4.666, 8.911], [3.115, 6.136, 8.22], [8.697, 1.935, 10.453], [9.582, 9.876, 2.335], [1.405, 2.857, 4.126], [4.112, 10.201, 3.427], [6.915, 5.837, 1.634], [7.437, 3.524, 0.25], [1.661, 9.869, 9.357], [4.215, 8.697, 8.657], [6.264, 0.386, 10.588], [2.473, 6.465, 3.791], [9.423, 4.51, 10.64], [11.059, 11.465, 9.829], [7.948, 7.376, 3.721], [1.184, 6.709, 1.178], [11.247, 11.14, 3.727], [10.112, 1.029, 6.927], [7.235, 3.166, 3.15], [9.429, 3.753, 7.419], [0.935, 0.131, 7.491], [8.098, 8.022, 6.297], [5.574, 11.153, 1.273], [3.354, 0.921, 3.246], [9.31, 4.215, 2.382], [11.518, 3.905, 1.126], [0.559, 8.612, 3.149], [7.85, 0.566, 5.639], [10.025, 6.686, 1.301], [2.882, 1.854, 6.375], [9.094, 10.388, 6.864], [2.559, 11.139, 5.313], [3.197, 7.228, 10.831], [9.04, 1.105, 2.729], [9.6, 6.348, 8.321], [3.947, 3.811, 3.445]], "Si": [[3.344, 4.633, 7.657], [8.892, 7.441, 5.027], [8.187, 3.433, 10.617], [7.845, 9.372, 7.128], [3.735, 11.542, 4.253], [8.78, 0.184, 6.979]]}}, "run_times": ["melt and quench on the learned potential PET-MAD-S 1.6 (with VASP's single points, to correct its pressure), 6 runs (97 to 102 atoms): 5,889 to 11,684 s each on 4 vCPUs (AMD EPYC).", "r²SCAN+rVV10 relaxation in VASP, 6 runs (97 to 102 atoms): 594 to 2,361 s each on 16 vCPUs (AMD EPYC, Intel Xeon).", "r²SCAN response to a field in VASP, 4 runs (97 to 102 atoms): 2,310 to 3,250 s each on 16 vCPUs (AMD EPYC, Intel Xeon).", "r²SCAN response to a field in VASP (again, by damped steps, as the Born charges had missed their sum rule), 3 runs (97 to 102 atoms): 3,997 to 4,793 s each on 16 vCPUs (AMD EPYC).", "r²SCAN+rVV10 force constants in VASP, 4 runs (97 to 102 atoms): 856 to 2,110 s each on 16 vCPUs (AMD EPYC).", "r²SCAN+rVV10 elastic constants in VASP, 6 runs (97 to 102 atoms): 2,198 to 4,895 s each on 16 vCPUs (AMD EPYC, Intel Xeon).", "HSE06 levels in VASP, 4 runs (97 to 102 atoms): 253 to 390 s each on 16 vCPUs (AMD EPYC, Intel Xeon).", "r²SCAN optical spectrum in VASP, 4 runs (97 to 102 atoms): 743 to 1,505 s each on 16 vCPUs (AMD EPYC, Intel Xeon)."]}